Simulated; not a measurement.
{"material": "amorphous Sn₆₀Mg₂₉Zn₁₁ oxide", "family": "amorphous oxide semiconductors", "design": {"base": "Sn", "second": "Zn", "second_percent": 11, "third": "Mg", "third_percent": 29, "fourth": null, "fourth_percent": 0}, "nominal_atomic_percent": {"Mg": 11.15, "O": 61.54, "Sn": 23.08, "Zn": 4.23}, "method": "The learned potential PET-MAD-S 1.6 cooled 6 melts of about 100 atoms (starting temperature 3300 to 3900 K) at 73 to 85 K/ps, with its pressure corrected to DFT's, to 45% of their starting temperature, and then to 300 K in a few ps. r²SCAN+rVV10 then relaxed each glass's atoms and volume at 0 K. Springs kept the hot anions from pairing. So fast a quench leaves more disorder than a real glass has, and the composition may really crystallise or unmix. VASP then calculated the cells in r²SCAN+rVV10 at one k-point, without spin. A cell counts as relaxed if no force is over 0.15 eV/Å. A learned potential proposes how the ions follow a strain or a field, and directions in which it slides are pinned. That can leave one cell's modulus a fifth too high. The moduli are Voigt's averages, an upper bound. Neighbours are counted within 1.32 times the cation's usual distance to its three nearest anions, and their means are over the cations. The mean bond length averages each kind of bond's median. The formation energy is from the elements' crystals and molecules, whose runs had their own cutoff and k-meshes, with no correction. The electrons' responses are plain r²SCAN's. ε∞ is from our DFT code, by perturbation theory on a 3×3×3 mesh, with the cells as VASP had relaxed them. The ions' part of κ is VASP's, with Born charges from a finite field at one k-point. The spectrum is VASP's, of independent electrons on a 3×3×3 mesh, with the empty bands raised by HSE06's shift. Tauc's line is fitted where α is 30,000 to 200,000 per cm, and no gap is given where it ends well below the cells' lowest transitions. The index is at 633 nm, from our DFT code's ε∞, with that spectrum's dispersion.", "check_against_measurements": {"summary": "Against measurements on dense films and bulk glasses of oxides and oxynitrides, this method's mean error, and its root-mean-square error in a change, were: density 1% low and 5% (45 cases); Young's modulus 18% low and 21% (29 cases); index 1% high and 3% (34 cases); dielectric constant κ 3% low and 37% (76 cases); Tauc gap 13% low and 23% (31 cases, and 1 with no value). Over amorphous materials of all sorts, they were 1% high and 2% for 50 bond lengths, and 1% high and 13% for 53 coordination numbers. No formation energy or thermal conductivity was compared. Those cases had ε∞ from VASP's finite field at one k-point, so the index and κ with our DFT code's ε∞ haven't been compared with measurements.", "properties": {"density": {"bar": "met", "least_change_taken_as_resolved": "12%"}, "Young's modulus": {"bar": "missed, with an error in a change of 21% (23% among films), against a bar of 11% and 64% for predicting no change", "least_change_taken_as_resolved": "26%"}, "refractive index": {"bar": "missed, with an error in a change of 4.1% among films, against a bar of 3.5% and 19% for predicting no change", "least_change_taken_as_resolved": "7%"}, "dielectric constant κ": {"bar": "missed, with an error in a change of 37% (45% among films), against a bar of 15% and 90% for predicting no change", "least_change_taken_as_resolved": "57%"}, "mean bond length": {"bar": "missed, with an error in a change of 2.7% among films, against a bar of 2% and 22% for predicting no change", "least_change_taken_as_resolved": "4%"}, "mean coordination number": {"bar": "missed, with an error in a change of 13% (15% among films), against a bar of 10% and 69% for predicting no change", "least_change_taken_as_resolved": "17%"}}}, "density_g_per_cm3": {"mean": 5.772, "standard_error": 0.037, "cells": 6}, "youngs_modulus_gpa": {"mean": 132.589, "standard_error": 4.649, "cells": 6}, "refractive_index": {"mean": 2.029, "standard_error": 0.012, "cells": 4}, "static_dielectric_constant": {"mean": 13.683, "standard_error": 0.402, "cells": 4}, "mean_coordination": {"mean": 5.487, "standard_error": 0.053, "cells": 6}, "mean_bond_length_angstrom": {"mean": 2.059, "standard_error": 0.003, "cells": 6}, "formation_energy_ev_per_atom": {"mean": -2.012, "standard_error": 0.008, "cells": 6}, "reuss_lower_bound_on_youngs_modulus_gpa": 124.471, "neighbours": {"Mg": {"O": {"number": 5.209, "median_distance_angstrom": 2.064}}, "O": {"Mg": {"number": 0.948, "median_distance_angstrom": 2.064}, "Sn": {"number": 2.149, "median_distance_angstrom": 2.06}, "Zn": {"number": 0.332, "median_distance_angstrom": 2.037}}, "Sn": {"O": {"number": 5.732, "median_distance_angstrom": 2.06}}, "Zn": {"O": {"number": 4.88, "median_distance_angstrom": 2.037}}}, "notes_on_the_results": {"remarks": ["HSE06's highest filled and lowest empty levels at Γ, which may be a defect's, lie 2.52, 2.65, 2.43, 2.91 eV apart in the cells. It puts the six levels on each side of the gap 1.15 eV further apart, on average, than r²SCAN does.", "No Tauc gap is given, since the fitted line ends below the cells' lowest transitions.", "The cells' own indices are 2.052, 2.022, 2.045, 1.997, and those cells' mean density is 5.774 g/cm³."]}, "run_times": ["r²SCAN response to a field in our DFT code, 4 runs (99 to 101 atoms): 26 to 30 s each on one H100."]}